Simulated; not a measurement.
{"formula": "GaN", "space_group": "F-43m", "property": "point defect", "of": {"defect": "Si on Ga's site"}, "method": {"name": "r²SCAN supercell at one k-point, searched from several starting structures in PBEsol, corrected for its size, and set against HSE06's band edges", "program": "VASP 6.6.1, with our DFT code for the band edges and the permittivity, and pydefect 0.10.1 for the correction", "known_error": "Twenty donors' levels were 0.15 eV from measured ones on average, but the seven deeper than 0.1 eV were 0.4 off and the worst 1.4; formation energies were 0.5 eV off for Schottky and Frenkel pairs, nearly all in halides, and a like calculation of neutral oxygen vacancies was 0.8 eV off."}, "notes": ["Charges from +1 to −1 were calculated, in a supercell of 54 atoms whose images lie 9.5 Å apart. There, at one mean-value k-point, away from Γ, VASP relaxed seven defect structures with PBEsol, and then, with r²SCAN, the best at each charge that the defect held. A relaxation stops, often at its first step in the second functional, once it is predicted to gain under 4 meV more in the first or 8 meV in the second, and that gain is counted. One that runs out of steps may have up to 50 meV left. The size correction (after Kumagai and Oba) uses a static permittivity of 9.9.", "A DX centre isn't ruled out, since the search has missed that deep state of charge −1 in other such donors. Only the nearest neighbours are listed, so longer bonds may be left out. HSE06 often makes so wide a gap too narrow, by a few tenths of an eV or, in the widest, by over 2 eV, so levels may lie further from one edge or both than is given, and one just inside the true gap may be missed. The edges' error also passes into the formation energies of charged states, and of those with a shallow or localised carrier.", "The remaining notes are on the crystal's structure and ground state.", "The gap in r²SCAN is typically 20 to 30% too narrow, by our tests."], "values": {"host_band_gap_eV": 3.0, "stable_charges": [1, 0], "transition_levels": [{"charges": "+1/0", "above_valence_band_eV": 2.98, "below_conduction_band_eV": 0.02, "kind": "shallow donor"}], "formation_energy_with_fermi_level_at_valence_band_top_eV": {"+1": -2.04, "0": 0.93}, "formation_energy_with_fermi_level_in_mid_gap_eV": -0.54, "growth_for_these_energies": {"favours_the_defect": "most", "chemical_potentials_from_elements_at_0_K_eV": {"Si": -1.27, "Ga": 0.0}, "in_equilibrium_with": ["elemental Ga", "solid Si₃N₄ from the Materials Project"]}}, "measured": ["Measured on GaN (wurtzite, P63mc): defect level below the conduction band 0.02 eV (for Si, donor, minimum ionisation energy).", "Measured on GaN (P63mc): defect level below the conduction band 30 meV (for Si, donor, Si on Ga site, approximate).", "Measured on GaN (P63mc): defect level below the conduction band 0.59 eV (for Si, deep trap associated with Si, not the shallow donor).", "Measured on GaN (P63mc): defect level below the conduction band 17 meV (for Si, donor, activation energy).", "Measured on GaN (P63mc): defect level below the conduction band 33 meV, or 0.033 eV (for Si, donor, approximate).", "Measured on GaN (wurtzite, P63mc): defect level below the conduction band 30.4 meV (for Si, donor, Ga site, corrected for nonlinear low-field behaviour, magneto-optical infrared absorption)."], "structure": {"cell": {"a": 4.498}, "sites": [["Ga", "4a", 0, 0, 0], ["N", "4c", 0.25, 0.25, 0.25]], "relaxed_in": "r²SCAN", "starting_structure": "a calculated one from the Open Quantum Materials Database"}, "ground_state": {"method": "r²SCAN", "program": "our DFT code", "energy_above_hull_meV_per_atom": 7, "magnetic_order": "none"}, "repeats": [{"of": "the study of a defect", "report": ["With r²SCAN, our DFT code recomputed the charge states that are stable or nearly so, on VASP's structures, with its own PAW files and elemental energies. The conditions of growth, the permittivity and HSE06's shift of the band edges weren't recomputed. Our DFT code's orbitals weren't examined, so VASP's runs decide which states count, and which of them move with a band edge. VASP's values are in brackets. Counting from the valence-band top, it has (+1/0) shallow, about 0.025 eV from the conduction-band bottom by a hydrogen-like model (shallow, about 0.025 eV from the conduction-band bottom by a hydrogen-like model). The defect's formation energy in mid-gap is −0.49 eV (−0.54 eV). A shallow level comes from our DFT code's own mass, but the search for a deeper state wasn't repeated.", "VASP finds no acceptor level, and the states that our DFT code repeated give none. A shallow level is a hydrogen-like estimate from our DFT code's own mass, and the search for a deeper state wasn't repeated."], "run_times": {"this_calculation": ["Our DFT code, r²SCAN single point, 2 runs (54 atoms, 1 k-point): 12 s (charged cell) and 14 s on 4 vCPUs (AMD EPYC).", "pydefect, finite-size charge corrections: 3 s on 4 vCPUs (Intel Xeon).", "Our DFT code, r²SCAN single point with band energies (2 atoms, 9×9×9 k-mesh, bands at 26 k-points): 4 s on 4 vCPUs (AMD EPYC).", "Together these used 2.2 vCPU-minutes."]}}], "notes_on_the_results": {"notes": ["Aligned by the mean electrostatic potential, HSE06's valence-band top lies 0.56 eV below r²SCAN's, and its conduction-band bottom 0.29 eV above r²SCAN's, whose gap is 2.15 eV with the supercell's settings. Unless it is said below, a deep level stays put while those edges move, so its depth changes by that edge's shift.", "The level (+1/0) is shallow: no deeper state of its electron was found by a search that began in PBEsol, and a hydrogen-like model with a calculated band mass of 0.18 free-electron masses binds it by roughly 0.025 eV.", "At a charge of +1, it has 4 N at 1.78 Å, where Ga had 4 N at 1.95 Å.", "N₂ is taken as no richer than at 1000 K and 1 bar, and all else is at 0 K. With the Fermi level less than 2.04 eV above the valence-band top its energy is below zero, so it would form until it had pushed the Fermi level back.", "The remaining notes are on the crystal's structure and ground state.", "The crystal lies 7 meV per atom above another structure of this formula, one from the Materials Project in space group P6_3mc."]}, "run_times": {"this_property": ["Our DFT code, r²SCAN single point (2 atoms, 7×7×7 k-mesh): 3 s on 4 vCPUs (Intel Xeon 6975P-C).", "Our DFT code, HSE06 single point (2 atoms, 7×7×7 k-mesh): 2 s on 16 vCPUs (AMD EPYC).", "Our DFT code, r²SCAN single point with band energies (2 atoms, 9×9×9 k-mesh, bands at 4 k-points): 5 s on 4 vCPUs (AMD EPYC).", "Our DFT code, r²SCAN DFPT Γ-point phonons, permittivity and Born charges with their ground state (2 atoms, 9×9×9 k-mesh, 9×9×9 k-mesh for the density and further k-points of its own for the field's response): 14 s on 4 vCPUs (Intel Xeon Platinum 8124M).", "pydefect, finite-size charge corrections, 6 runs: 2 s each on 4 vCPUs (AMD EPYC), summing to 12 s.", "Its runs, timed or not, include those on the perfect crystal, and any on an element, but not those behind its hull of competing phases."]}}